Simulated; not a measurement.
{"material": "amorphous Zr₉₀La₁₀ oxide", "nominal_atomic_percent": {"La": 3.39, "O": 66.1, "Zr": 30.51}, "how_its_cells_were_made": "The learned potential PET-MAD-S 1.6 cooled 6 melts of about 100 atoms (starting temperature 3800 to 4100 K) at 86 to 250 K/ps, with its pressure corrected to DFT's, to 45% of their starting temperature, and then to 300 K in a few ps. VASP, in r²SCAN+rVV10 without spin, then relaxed each glass's atoms and volume at 0 K. Springs kept the hot anions from pairing. So fast a quench leaves more disorder than a real glass has, and the composition may really crystallise or unmix.", "cells": 6, "density": {"method": "The volume that VASP's r²SCAN+rVV10 gave after the learned potential's quench.", "known_error": "It was 4% from the measured density (root mean square) in 45 oxide glasses and dense films.", "g_per_cm3": 5.65}, "thermal_conductivity": {"method": "Calculated by the harmonic theory of Allen and Feldman, in r²SCAN+rVV10 without spin, by our plane-wave PAW DFT code. That relaxed each cell's atoms again at its volume, to 0.003 eV/Å, and found its force constants by perturbation theory, at 500 eV and Γ. They were interpolated to 4×4×4 wavevectors, with the long-ranged forces of the Born charges. A mode's diffusivity sums its couplings to the others by the heat flux, and we gave that sum's delta function a Gaussian's standard deviation of 1.1 meV, which is four spacings of the lower half of the modes. The modes have Bose–Einstein statistics, and the structure is frozen at every temperature. Anharmonicity, the long free paths of sound waves, any electrons' heat and a film's interfaces are left out.", "known_error": "It usually reads low, and it failed its check on films. For about 55 bulk oxide glasses at room temperature, it gave a median 0.8 of the measured value, and 0.65 to 1.1 for eight in ten. About a quarter of those were measured as diffusivities, which we multiplied by our own heat capacities. For 19 oxide and nitride films the median was 0.8 too, but that range was 0.5 to 1.6, and it predicted the changes between one laboratory's films no better than assuming none. In–Zn and In–Ga–Zn oxides read 0.45 to 0.75, and no oxide of Hf or Zr could be checked. Other temperatures are nearly unchecked, and the cold values can be much lower still, as Si₃N₄'s was at 100 K.", "numerical_tests": "In tests on three to fourteen oxide cells each, other k-points, a higher cutoff or HSE06 moved the value at 300 K by under 2%. Twice the atoms moved Al₂O₃'s by 2%, and SiO₂'s by −1 ± 8%. VASP's force constants, with our own sum, agreed within 3% in two cells.", "cautions": ["Some of these results are doubtful; see the notes after them."], "at_300_k_w_per_m_k": 1.02, "its_standard_error_over_the_cells": 0.008, "by_cell_at_300_k_w_per_m_k": {"1": 1.01, "2": 1.05, "3": 1.02, "4": 1.02, "5": 0.988, "6": 1.01}, "thermal_diffusivity_at_300_k_mm2_per_s": 0.404, "by_temperature_w_per_m_k": {"100 K": 0.487, "150 K": 0.697, "200 K": 0.844, "250 K": 0.946, "300 K": 1.02, "400 K": 1.1, "500 K": 1.15, "600 K": 1.17}, "notes_on_the_results": {"cautions": ["In cell 1, the Bragg reflections are near or over our limit for a glass, so there may be some crystalline order."]}}, "minimum_thermal_conductivity": {"method": "Cahill and Pohl's formula, for comparison, with the speeds of sound from Voigt's averages of VASP's r²SCAN+rVV10 elastic constants. For those a learned potential proposed how the ions follow a strain.", "known_error": "For about 75 oxides and nitrides, the value at 300 K was a median 1.0 times the measured one, and 0.7 to 1.6 for eight in ten. Such cells' Young's moduli average about a fifth under the measured ones, so the speeds are probably a tenth low.", "longitudinal_and_transverse_speeds_km_per_s": [5.9, 2.93], "at_300_k_w_per_m_k": 1.0, "at_high_temperature_w_per_m_k": 1.2}, "thermodynamics": {"method": "Our harmonic sums over the same r²SCAN+rVV10 modes of our DFT code, at constant volume.", "known_error": "They weren't checked against measurements. They leave out anharmonicity, expansion, the glass transition and the configurational entropy.", "heat_capacity_j_per_g_k": {"100 K": 0.175, "150 K": 0.274, "200 K": 0.35, "250 K": 0.405, "300 K": 0.445, "400 K": 0.494, "500 K": 0.521, "600 K": 0.537}, "vibrational_entropy_at_300_k_j_per_k_and_mole_of_atoms": 19.4, "zero_point_energy_mev_per_atom": 66.4}, "vibrations": {"method": "Our sums over the same harmonic r²SCAN+rVV10 modes and Allen–Feldman diffusivities of our DFT code, with the cells pooled. A participation ratio is 1 where all atoms share a mode's energy equally.", "known_error": "They weren't checked against measurements. In four cells of various glasses, VASP's wavenumbers agreed within about 5 cm⁻¹ (root mean square). So small a cell describes the lowest band poorly, and overstates a localised mode's participation ratio.", "columns": ["per cent of the modes", "their mean diffusivity in mm²/s", "per cent of the conductivity at 300 K", "their mean participation ratio at Γ", "per cent of the infrared intensity at Γ, by the Born charges of every cell"], "by_wavenumber_per_cm": {"0 to 50": [1.2, 1.184, 4.4, 0.19, 0.1], "50 to 100": [5.8, 0.616, 11.3, 0.24, 1.0], "100 to 150": [8.8, 0.503, 13.9, 0.3, 2.0], "150 to 200": [9.3, 0.453, 12.8, 0.37, 4.5], "200 to 250": [9.5, 0.422, 11.7, 0.43, 8.1], "250 to 300": [9.3, 0.385, 10.0, 0.45, 12.4], "300 to 350": [8.6, 0.353, 8.0, 0.44, 15.9], "350 to 400": [8.1, 0.345, 6.9, 0.42, 15.7], "400 to 450": [7.8, 0.328, 5.9, 0.4, 11.8], "450 to 500": [7.4, 0.3, 4.7, 0.37, 10.1], "500 to 550": [6.8, 0.281, 3.7, 0.33, 7.2], "550 to 600": [5.0, 0.281, 2.5, 0.3, 4.6], "600 to 650": [3.0, 0.255, 1.2, 0.29, 2.5], "650 to 700": [3.5, 0.264, 1.3, 0.29, 1.1], "700 to 750": [3.2, 0.249, 1.0, 0.22, 1.4], "750 to 800": [2.2, 0.161, 0.4, 0.12, 1.1], "800 to 850": [0.6, 0.116, 0.1, 0.08, 0.4], "850 to 900": [0.1, 0.102, 0.0, null, 0.0]}}, "dielectric_response": {"method": "Perturbation theory in r²SCAN+rVV10 by our DFT code, on a shifted 2×2×2 mesh, with the ions' part from the harmonic modes at Γ. One soft mode can dominate that part in a cell, so these are medians over every cell.", "known_error": "These weren't themselves checked against measurements. In 356 oxide cells both constants were a median 2% above those of a method in VASP, whose static constant erred by about 25% against measured oxides. That one was 1.6 to 1.8 times too high for five of nine films with much La or Zr, and only 0.4 to 0.6 of the four highest measured constants, those of Nb₂O₅, SrTa₂O₆, LaLuO₃ and a bismuth borate.", "electronic_dielectric_constant": 4.73, "static_dielectric_constant": 25.2, "mean_born_charges_e": {"La": 4.37, "O": -2.61, "Zr": 5.17}}, "notes_on_the_results": {"remarks": ["1 of the 6 melts showed Bragg peaks at first, and ended amorphous only when cooled again, faster."]}, "run_times": ["r²SCAN+rVV10 relaxation, perturbation theory with a field and Allen–Feldman sums in our DFT code, 6 runs (98 to 103 atoms): 423 to 624 s each on 16 vCPUs (AMD EPYC)."]}